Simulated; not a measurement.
{"formula": "Sr8Fe2Ru2O13", "space_group": "C2/m", "property": "band gap", "method": {"name": "HSE06, without phonons or spin–orbit coupling", "program": "dft", "known_error": "In our tests on 44 magnetic insulators of 3d metals, HSE06 missed the measured gap, mostly an edge of absorption, by 0.7 eV on average, and was usually too wide."}, "notes": ["HSE06's band edges were sought on its k-mesh, at points where the ground state's bands lie at or near their edges, and where its own levels pointed to a narrower gap. So a place that symmetry doesn't fix is usually taken from those bands, and is only rough.", "An atomic sphere holds only a third to three quarters of a 4d or 5d ion's spin.", "Coordinates of k are in the reciprocal axes of the conventional cell.", "The remaining notes are on the crystal's structure and ground state.", "r²SCAN+U can choose the wrong magnetic order, or give one to a crystal that really has none."], "caution": "Some of these results are doubtful; see the notes after them.", "structure": {"cell": {"a": 11.691, "b": 12.908, "c": 5.385, "beta": 114.85}, "sites": [["Sr", "8j", 0.1229, 0.347, 0.8687], ["Sr", "8j", 0.1262, 0.1456, 0.3725], ["Fe", "4i", 0.1243, 0, 0.8734], ["Ru", "4i", 0.3766, 0, 0.6308], ["O", "2a", 0, 0, 0], ["O", "2b", 0, 0.5, 0], ["O", "2c", 0, 0, 0.5], ["O", "4i", 0.2669, 0, 0.2491], ["O", "8j", 0.1235, 0.337, 0.3702], ["O", "8j", 0.1369, 0.1556, 0.8636]], "relaxed_in": "r²SCAN+U (U = 2.5 eV on Fe)", "starting_structure": "a calculated one from the Alexandria database"}, "values": {"band_gap_eV": 2.13, "gap_type": "indirect", "valence_top_at": "zone-boundary point k = (1, 0, −0.5)", "conduction_bottom_at": "near k = (0.5, 0, 0)", "least_direct_gap_eV": 2.17, "least_direct_gap_at": "near k = (0.5, 0, 0)", "sizes_of_the_largest_moments_within_atomic_spheres_μB": {"Fe": 3.75, "Ru": 1.06, "O": 0.11}}, "ground_state": {"method": "r²SCAN+U", "program": "dft", "energy_above_hull_meV_per_atom": 73, "band_gap_eV": 0.89, "magnetic_order": "antiferromagnetic"}, "notes_on_the_results": {"notes": ["HSE06 can hold up moments and open a false gap in a compound of a 4d or 5d metal that is really a metal, as many ruthenates and molybdates are.", "The remaining notes are on the crystal's structure and ground state.", "Against the structure on which the magnetic orders were first compared, the lowest one's relaxation strains the crystal by up to 2.1% and shifts atoms by up to 0.06 Å.", "The ground state leaves out spin–orbit coupling, which is strong on Ru, and can change or remove the moments, and with them the order and any gap."]}, "run_times": {"this_property": ["HSE06 single point with band energies (25 atoms, 24 k-points, bands at 7 k-points, spin-polarised): 2.2 min on 16 vCPUs (AMD EPYC)."]}}